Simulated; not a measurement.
{"formula": "Sr2NpHfO6", "space_group": "C2/m", "property": "relaxed structure and formation energy", "method": {"name": "r²SCAN+U (U = 1 eV on Np)", "program": "dft", "known_error": "On 18 oxides and halides of Np and Pu in our tests, each left out of the fit of its elements' energies, it missed measured formation enthalpies by 0.04 eV per atom on average, but, partly against estimated enthalpies, it put some halides 0.05 to 0.27 too low."}, "notes": ["A learned potential took the relaxation's first steps, and DFT finished it. No distortion of lower symmetry was looked for, except any that an order of spins or orbitals brings, so the crystal may be unstable against one.", "The values with spin–orbit coupling rest on a further run, with no atom moved and the spins started along c. All the others leave it out.", "The hull is built from a list of measured and predicted phases of these elements, in the same method. Most of those were relaxed by a learned potential and then loosely by DFT, which in a few left the potential's cell as it was.", "The energies of the metals with a U, and of O₂, F₂ and Cl₂, each have a shift that is fitted to measured formation enthalpies.", "A label such as O1 counts that element's sites, in the structure's order.", "The formation energy is relative to fcc Sr (ferromagnetic in r²SCAN, unlike the real metal; the moments lower that metal by about 8 meV per Sr atom), Np's fitted energy, hcp Hf and O₂'s fitted energy.", "Our list of phases has no other structure of this formula, so none was compared.", "The moments on neptunium are the spins alone, without the orbital moment, which opposes the spin and is usually as large or larger. The real moments on neptunium, and their order, may be quite different, or they may vanish.", "Neptunium has no stable isotope, so this crystal is radioactive.", "Its gap is called direct or indirect in the zone of the magnetic cell, which is twice as large as the crystal's primitive cell and folds its bands.", "The formation energy isn't corrected for spin–orbit coupling.", "In our tests on NpO₂ and PuO₂, the gap in r²SCAN+U was 0.9 to 1.4 eV too narrow (against the measured gaps in McCleskey et al., J. Appl. Phys. 113, 013515, 2013).", "With spin–orbit coupling a gap in r²SCAN+U is usually too narrow, so it needn't be nearer the real one than the gap without.", "r²SCAN+U can choose the wrong magnetic order, or give one to a crystal that really has none."], "caution": "Some of these results are doubtful; see the notes after them.", "structure": {"cell": {"a": 10.212, "b": 5.956, "c": 5.968, "beta": 125.04}, "sites": [["Sr", "4i", 0.2483, 0, 0.7315], ["Np", "2a", 0, 0, 0], ["Hf", "2d", 0, 0.5, 0.5], ["O", "4i", 0.2598, 0, 0.1611], ["O", "8j", 0.0559, 0.2567, 0.3161]], "relaxed_in": "r²SCAN+U (U = 1 eV on Np)", "before_relaxation": {"source": "a calculated one from the Open Quantum Materials Database", "space_group": "C2/m", "cell": {"a": 10.179, "b": 5.942, "c": 5.962, "beta": 125.07}, "sites": [["Sr", "4i", 0.2483, 0, 0.731], ["Np", "2a", 0, 0, 0], ["Hf", "2d", 0, 0.5, 0.5], ["O", "4i", 0.2606, 0, 0.1578], ["O", "8j", 0.058, 0.2573, 0.3194]]}}, "values": {"formation_energy_eV_per_atom": -3.566, "energy_above_hull_meV_per_atom": 30, "band_gap_eV": 2.64, "gap_is_direct": true, "least_direct_gap_eV": 2.64, "density_g_per_cm3": 7.67, "volume_Å3_per_atom": 14.86, "magnetic_order": "antiferromagnetic", "kind_of_order_is_decided_in_this_method": true, "net_moment_μB_per_formula_unit": 0.0, "band_gap_with_spin_orbit_eV": 2.52, "dimensions_of_bonding": 3, "is_polar": false, "nearest_neighbours_Å": {"Hf–O": 2.09, "Np–O": 2.23, "Sr–O": 2.5}, "neighbours": {"Sr": "7 O (5 at 2.50 to 2.61 and 2 at 3.06 Å) [4 more O at 3.32 to 3.40 Å]", "Np": "6 O (4 at 2.23 and 2 at 2.24 Å) [NpO₆ octahedron, angles 86 to 94°]", "Hf": "6 O (4 at 2.09 and 2 at 2.10 Å) [HfO₆ octahedron]", "O1": "1 Hf at 2.10 Å, 1 Np at 2.24 Å and 3 Sr (1 at 2.50 and 2 at 3.06 Å)", "O2": "1 Hf at 2.09 Å, 1 Np at 2.23 Å and 2 Sr at 2.60 and 2.61 Å"}, "shortest_distances_of_other_pairs_Å": {"Sr–Hf": 3.55, "Sr–Np": 3.57}, "lowest_mixture_of_other_formulas": [{"formula": "SrHfO3", "space_group": "Pnma", "share_of_atoms": 0.5, "formation_energy_eV_per_atom": -3.741, "structure_is_from": "the Materials Project"}, {"formula": "Sr2NpO4", "space_group": "Pbam", "share_of_atoms": 0.35, "formation_energy_eV_per_atom": -3.36, "structure_is_from": "OQMD"}, {"formula": "NpO2", "space_group": "Fm-3m", "share_of_atoms": 0.15, "formation_energy_eV_per_atom": -3.662, "structure_is_from": "the Materials Project"}], "energy_above_that_mixture_meV_per_atom": 30}, "notes_on_the_results": {"notes": ["The lowest orders that were compared lie within 1 meV per magnetic atom of each other, so in this method the crystal would order only below about 10 K, if at all, unless other pairs of spins couple more strongly.", "Through its 7 O, Sr shares edges with 4 Sr, 3 Np and 3 Hf, and corners with 2 Sr, 1 Np and 1 Hf. Through its 6 O, Np shares edges with 6 Sr, and corners with 2 Sr and 6 Hf. Through its 6 O, Hf shares edges with 6 Sr, and corners with 2 Sr and 6 Np.", "Occupations of the f shells' natural orbitals, out of 1 for each spin, with U = 1 eV on Np: Np, majority 0.99 × 3, 0.14 × 2, 0.13, 0.00 and minority 0.11 × 2, 0.10, 0.04 × 2, 0.03, 0.00. These 5f orbitals are found without spin–orbit coupling, which would mix them, so the real states are combinations of them.", "The electrons with a U may settle in several states, and this is the lowest that a search found in this cell."]}, "run_times": {"relaxation_and_ground_state": ["The learned potential PET-OMat, first guess at the structure, which DFT may not use (10 atoms): 9 s on 4 vCPUs (AMD EPYC).", "r²SCAN+U single point, 10 runs: from 14 s (10 atoms, 4×4×4 k-mesh, light settings) to 78 s (10 atoms, 4×4×4 k-mesh, spin-polarised) on 4 vCPUs (Intel Xeon), summing to 5.6 min.", "r²SCAN+U single point, 5 runs (spin-polarised): from 13 s (20 atoms, 32 k-points, light settings) to 91 s (20 atoms, 147 k-points) on 16 vCPUs (Intel Xeon), summing to 3.4 min.", "r²SCAN+U search for the lowest filling of the orbitals, 2 runs (spin-polarised, light settings): 22 s (20 atoms, 15 k-points) and 41 s (10 atoms, 16 k-points) on 4 vCPUs (Intel Xeon).", "r²SCAN+U relaxation (10 atoms, 4×4×4 k-mesh, spin-polarised, 7 steps): 63 s on 16 vCPUs (Intel Xeon).", "r²SCAN+U single point with band energies, 2 runs (20 atoms, 147 k-points, spin-polarised): 87 s (bands at 46 k-points) and 95 s (bands at 78 k-points) on 16 vCPUs (Intel Xeon).", "r²SCAN+U single point with band energies (20 atoms, 24 k-points, bands at 9 k-points, spin-polarised): 2.0 min on 4 vCPUs (Intel Xeon).", "r²SCAN+U+SOC single point with band energies, 2 runs (20 atoms, 24 k-points): 4.2 min (bands at 9 k-points) and 23 min (with a search for the band edges over many further k-points) on 16 vCPUs (Intel Xeon).", "Together these used 9.9 vCPU-hours."]}}